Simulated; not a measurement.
{"series": "AlH(hfac)* → Al(hfac)* + H* (hfac is hexafluoroacetylacetonate, C5HO2F6), on the clean faces of conductors", "what_changes": "the face", "about": "These values are gathered from the members' own records, and the series may have further members that aren't given here. A pair of members is compared in the methods that have both. The methods disagree on it if two put it in opposite orders, each by more than any stated margin, and it's otherwise too close to tell if one is within that margin. Signs are counted likewise. A percentage is null where the mean size is within the margin. Agreement between methods doesn't show that they're right.", "quantities": [{"quantity": "the reaction's energy, in eV", "methods_and_checks": ["Plane-wave PAW DFT. rev-vdW-DF2 made the structures and vibrations, from starts that learned potentials proposed, and r²SCAN+rVV10, optB88-vdW and RPBE are single points on those structures. optB88-vdW is close kin to rev-vdW-DF2, so their agreement shows little, and RPBE has no dispersion, so it binds large fragments too weakly. A star marks what is adsorbed. Each fragment is alone in its cell on a clean face, where a film that grows is crowded and rough. Energies are electronic, with no zero-point energy unless they say so. Against 9 binding energies of H, O and small molecules on Ru, Rh and Ir, derived from measurements, the mean absolute error was 0.33 eV (29% of the mean size) in rev-vdW-DF2, 0.49 (43%) in r²SCAN+rVV10, 0.33 (29%) in optB88-vdW and 0.29 (25%) in RPBE. In rev-vdW-DF2, all of them were too strong. RPBE's error is mostly that of NH₃ and two alkanes, which it binds too weakly or not at all. In rev-vdW-DF2, 7 differences between them of over 0.2 eV (0.61 on average) were 25% off, and 100% had the right sign. So rev-vdW-DF2 missed our pass mark (0.2 eV and 25%, with differences under 50% off and 85% right in sign). Trends between faces are barely tested. No measured case had a halogen, a precursor or a large ligand, or was on Mo or a compound. In all 26 whole reactions that were checked against tabulated enthalpies (of metal halides, carbonyls and RuO₄), all four methods put the way from the gaseous precursor to the film too far uphill, by a mean 1.6 to 1.9 eV a molecule (47% to 57% of the mean size). Their spread doesn't show this error, and how it's shared among the steps is unknown."], "members": [{"member": "Cu(111)", "rev-vdW-DF2": -0.07, "r²SCAN+rVV10": -0.07, "optB88-vdW": 0.01, "RPBE": -0.25}, {"member": "Ir(111)", "note": "AlH(hfac)* is 0.40 eV higher in rev-vdW-DF2 in the lowest pose found with no bond past the usual limit.", "rev-vdW-DF2": 0.06, "r²SCAN+rVV10": 0.12, "optB88-vdW": 0.06, "RPBE": 0.1}, {"member": "Rh(111)", "rev-vdW-DF2": -0.02, "r²SCAN+rVV10": 0.02, "optB88-vdW": 0.02, "RPBE": 0.05}, {"member": "Ru(0001)", "rev-vdW-DF2": -0.27, "r²SCAN+rVV10": -0.21, "optB88-vdW": -0.23, "RPBE": -0.19}, {"member": "η₂-CuAl(001)", "rev-vdW-DF2": 0.57, "r²SCAN+rVV10": 0.76, "optB88-vdW": 0.56, "RPBE": 0.54}, {"member": "θ-CuAl₂(001)", "rev-vdW-DF2": 0.73, "r²SCAN+rVV10": 0.74, "optB88-vdW": 0.78, "RPBE": 0.79}, {"member": "θ-CuAl₂(101)", "rev-vdW-DF2": 0.17, "r²SCAN+rVV10": -0.03, "optB88-vdW": 0.31, "RPBE": -0.01}], "agreement": {"margin": 0.05, "all methods but RPBE": {"on_each_member's_sign": {"agree": 4, "disagree": 0, "too_close_to_tell": 3}, "on_each_pair's_order": {"agree": 14, "disagree": 1, "too_close_to_tell": 6}}, "all methods": {"on_each_member's_sign": {"agree": 4, "disagree": 0, "too_close_to_tell": 3}, "on_each_pair's_order": {"agree": 13, "disagree": 3, "too_close_to_tell": 5}}, "r²SCAN+rVV10 against rev-vdW-DF2": {"on_each_member's_sign": {"agree": 5, "disagree": 0, "too_close_to_tell": 2}, "on_each_pair's_order": {"agree": 16, "disagree": 1, "too_close_to_tell": 4}, "mean_difference": 0.0229, "mean_absolute_difference_as_percent_of_the_mean_size": 29.6, "mean_absolute_difference_in_changes_between_members_as_percent_of_their_mean_size": 30.0}, "optB88-vdW against rev-vdW-DF2": {"on_each_member's_sign": {"agree": 5, "disagree": 0, "too_close_to_tell": 2}, "on_each_pair's_order": {"agree": 18, "disagree": 0, "too_close_to_tell": 3}, "mean_difference": 0.0486, "mean_absolute_difference_as_percent_of_the_mean_size": 19.0, "mean_absolute_difference_in_changes_between_members_as_percent_of_their_mean_size": 13.9}, "RPBE against rev-vdW-DF2": {"on_each_member's_sign": {"agree": 5, "disagree": 0, "too_close_to_tell": 2}, "on_each_pair's_order": {"agree": 16, "disagree": 3, "too_close_to_tell": 2}, "mean_difference": -0.02, "mean_absolute_difference_as_percent_of_the_mean_size": 33.9, "mean_absolute_difference_in_changes_between_members_as_percent_of_their_mean_size": 30.6}}}, {"quantity": "the barrier, as the rise from the reactants to the highest of them, the top and the products, in eV", "methods_and_checks": ["Plane-wave PAW DFT. rev-vdW-DF2 made the structures and vibrations, from starts that learned potentials proposed, and r²SCAN+rVV10, optB88-vdW and RPBE are single points on those structures. optB88-vdW is close kin to rev-vdW-DF2, so their agreement shows little, and RPBE has no dispersion, so it binds large fragments too weakly. A star marks what is adsorbed. Each fragment is alone in its cell on a clean face, where a film that grows is crowded and rough. Energies are electronic, with no zero-point energy unless they say so. Against 15 barriers of small molecules on Ru, Rh, Ir and NiAl, derived from measurements (three are those of functionals that match molecular beams, one of them RPBE), the mean absolute error was 0.41 eV (46% of the mean size) in rev-vdW-DF2, 0.50 (55%) in r²SCAN+rVV10, 0.35 (39%) in optB88-vdW and 0.16 (18%) in RPBE. On average rev-vdW-DF2 put the 7 from the gas 0.56 eV (77%) too low, the 5 splittings on the surface 0.29 eV (31%) too low and the 3 recombinations 0.28 eV (22%) too high. In rev-vdW-DF2, 29 differences between them of over 0.2 eV (0.87 on average) were 58% off, and 86% had the right sign. So rev-vdW-DF2 missed our pass mark (0.2 eV and 25%, with differences under 50% off and 85% right in sign). RPBE met it. Trends between faces are barely tested. No measured case had a halogen, a precursor or a large ligand, or was on Mo or a silicide. In all 26 whole reactions that were checked against tabulated enthalpies (of metal halides, carbonyls and RuO₄), all four methods put the way from the gaseous precursor to the film too far uphill, by a mean 1.6 to 1.9 eV a molecule (47% to 57% of the mean size). Their spread doesn't show this error, and how it's shared among the steps is unknown."], "members": [{"member": "Cu(111)", "rev-vdW-DF2": 0.18, "r²SCAN+rVV10": 0.19, "optB88-vdW": 0.25, "RPBE": 0.03}, {"member": "Ir(111)", "note": "In DFT a rough band between a minimum of the reactants and one of the products showed no saddle above both, so the top is the highest minimum on it. AlH(hfac)* is 0.40 eV higher in rev-vdW-DF2 in the lowest pose found with no bond past the usual limit.", "rev-vdW-DF2": 0.11, "r²SCAN+rVV10": 0.15, "optB88-vdW": 0.15, "RPBE": 0.16}, {"member": "Rh(111)", "rev-vdW-DF2": 0.09, "r²SCAN+rVV10": 0.12, "optB88-vdW": 0.11, "RPBE": 0.1}, {"member": "Ru(0001)", "rev-vdW-DF2": 0.05, "r²SCAN+rVV10": 0.08, "optB88-vdW": 0.07, "RPBE": 0.07}, {"member": "η₂-CuAl(001)", "rev-vdW-DF2": 1.14, "r²SCAN+rVV10": 1.18, "optB88-vdW": 1.25, "RPBE": 1.15}, {"member": "θ-CuAl₂(001)", "note": "On a rigid slab the saddle has no imaginary mode, so its lowest one is left out of the rates.", "rev-vdW-DF2": 1.02, "r²SCAN+rVV10": 1.17, "optB88-vdW": 1.03, "RPBE": 0.81}, {"member": "θ-CuAl₂(101)", "rev-vdW-DF2": 0.75, "r²SCAN+rVV10": 0.64, "optB88-vdW": 0.81, "RPBE": 0.58}], "agreement": {"margin": 0.05, "all methods but RPBE": {"on_each_member's_sign": {"agree": 6, "disagree": 0, "too_close_to_tell": 1}, "on_each_pair's_order": {"agree": 17, "disagree": 0, "too_close_to_tell": 4}}, "all methods": {"on_each_member's_sign": {"agree": 5, "disagree": 0, "too_close_to_tell": 2}, "on_each_pair's_order": {"agree": 15, "disagree": 2, "too_close_to_tell": 4}}, "r²SCAN+rVV10 against rev-vdW-DF2": {"on_each_member's_sign": {"agree": 6, "disagree": 0, "too_close_to_tell": 1}, "on_each_pair's_order": {"agree": 17, "disagree": 0, "too_close_to_tell": 4}, "mean_difference": 0.0271, "mean_absolute_difference_as_percent_of_the_mean_size": 12.3, "mean_absolute_difference_in_changes_between_members_as_percent_of_their_mean_size": 14.7}, "optB88-vdW against rev-vdW-DF2": {"on_each_member's_sign": {"agree": 6, "disagree": 0, "too_close_to_tell": 1}, "on_each_pair's_order": {"agree": 19, "disagree": 0, "too_close_to_tell": 2}, "mean_difference": 0.0471, "mean_absolute_difference_as_percent_of_the_mean_size": 9.9, "mean_absolute_difference_in_changes_between_members_as_percent_of_their_mean_size": 7.6}, "RPBE against rev-vdW-DF2": {"on_each_member's_sign": {"agree": 5, "disagree": 0, "too_close_to_tell": 2}, "on_each_pair's_order": {"agree": 16, "disagree": 2, "too_close_to_tell": 3}, "mean_difference": -0.0629, "mean_absolute_difference_as_percent_of_the_mean_size": 18.6, "mean_absolute_difference_in_changes_between_members_as_percent_of_their_mean_size": 22.9}}}]}